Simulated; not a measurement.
{"formula": "HfCoSi", "space_group": "Cmcm", "property": "optical response and colour of a metal", "method": {"name": "r²SCAN", "program": "dft", "known_error": "In our tests on 21 metals, its reflectance near 633 nm missed the measured one by 4 percentage points in the median, but by 19 to 28 in copper, TiN and AuAl₂, and in an earlier test by 38 in VN."}, "notes": ["The spectrum is that of independent particles, without local fields or spin–orbit coupling. The free electrons' damping isn't calculated, but taken as 0.1 eV. The transitions between bands are smeared by 0.1 eV, and their lifetimes, which would smooth peaks and dips, are left out.", "A reflectance is a flat surface's at normal incidence, and the colour is that of its mirror reflection in daylight. They and ε are means over polarisations. The film is free-standing and has that mean ε, and the sunlight is AM1.5G. The sphere is far smaller than the wavelength, and a value for a range is a mean over photon energy.", "The lowest plasmon is taken as the first energy at which ε₁ rises through zero with an ε₂ under 2, or under 5 if that zero is sharp. The strongest peak of energy loss can lie far higher. Over 8 eV ε₁ often grazes zero, so the plasmon can be many eV wide, and another zero could have counted. Its energy hasn't been tested against measurement.", "The remaining notes are on the crystal's structure and ground state.", "r²SCAN puts the magnetic metals Cr, Fe and Co too low in energy beside many of their compounds, so one that has been made can seem unstable, most of all where that element is among its competing phases."], "caution": "The crystal's structure or ground state is in some doubt; see the notes after the results.", "values": {"unscreened_plasma_energy_of_free_electrons_eV": 4.14, "least_unscreened_plasma_energy_over_polarisations_eV": 2.62, "polarisation_of_plasmon_and_onset": "along a", "lowest_plasmon_eV": 19.75, "interband_onset_eV": null, "reflectance_percent": {"450 nm": 42, "550 nm": 47, "633 nm": 53, "650 nm": 54}, "permittivity_at_633_nm": {"ε1": -0.18, "ε2": 18}, "interband_ε2": {"0.5 eV": 29, "0.75 eV": 37, "1 eV": 29, "1.25 eV": 25, "1.5 eV": 23, "2 eV": 18, "3 eV": 12, "5 eV": 8.2}, "plasmonic_quality_−ε1/ε2_at_633_nm": 0.01, "colour_CIELAB": {"L*": 75, "a*": 4, "b*": 7, "C*": 8}, "sunlight_absorbed_by_an_opaque_piece_percent": 46, "daylight_through_a_10_nm_film_percent": 30, "width_of_hyperbolic_range_eV": 0.0, "absorption_of_a_small_sphere_in_water_um2_per_um3": {"400 to 700 nm": 16, "700 to 1350 nm": 5.3}, "mean_interband_ε2_from_800_to_2500_nm": 29}, "structure": {"cell": {"a": 3.501, "b": 9.55, "c": 5.103}, "sites": [["Hf", "4c", 0, 0.299, 0.25], ["Co", "4a", 0, 0, 0], ["Si", "4c", 0, 0.5848, 0.25]], "relaxed_in": "r²SCAN", "starting_structure": "a calculated one from the Alexandria database"}, "ground_state": {"method": "r²SCAN", "program": "dft", "energy_above_hull_meV_per_atom": 46, "magnetic_order": "none"}, "notes_on_the_results": {"notes": ["The free electrons' plasma energy is 4.14 eV (5.6 along a, 2.6 along b and 3.6 along c). The plasmon is given for light polarised along a, where the crystal conducts best. That polarisation's ε₁ first rises through zero at 2.42 eV, but with an ε₂ of 13 that is too damped to count as a plasmon. The lowest zero that is sharp, or has little loss, is the plasmon at 19.75 eV.", "Up to 8 eV, the mean ε₂ of the transitions between bands has local peaks of 37 at 0.7 eV and 9.8 at 6.9 eV. For light polarised along a, the ε₂ of the transitions between bands is already over 1 at 0.3 eV, the lowest energy that is looked at, so no onset is given. A clear window, in which it stays under 1 just above the plasmon, is looked for only where the plasmon lies under 5 eV.", "At 633 nm, by axis, ε is −6.1 + 19i along a, 5.1 + 22i along b and 0.47 + 15i along c. Depending on the polarisation, it reflects 60% along a, 52% along b and 48% along c, a contrast of 12 points.", "The absorption of a small sphere of it in water has no strong, clear peak between 0.5 and 5 eV, but rises to 49 μm² per μm³ by 5 eV. The sphere's plasmon needs ε₁ near −3.5 and a small ε₂.", "From 0.42 eV to 2.41 eV, ε₁ is negative for one polarisation and positive for another, and that is the widest of several such stretches. But to count as hyperbolic it has to be larger in size than ε₂ in both, and no such range is 0.05 eV wide. Within that stretch it comes nearest at 0.65 eV, where ε is −39 + 32i along a, 20 + 25i along b and 4.6 + 67i along c.", "The remaining notes are on the crystal's structure and ground state.", "The crystal lies 46 meV per atom above another structure of this formula, one from the Materials Project in space group Pnma."]}, "run_times": {"this_property": ["r²SCAN single point with independent-particle optics (6 atoms, 756 k-points, 378-point k-mesh for the optics, 96 bands, k·p interpolation between the k-points): 97 s on 4 vCPUs (Intel Xeon)."]}}